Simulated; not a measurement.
{"formula": "FrIn5S8", "space_group": "C2/m", "property": "electric field gradients and quadrupole couplings", "method": {"name": "r²SCAN", "program": "dft", "known_error": "In our tests on 74 crystals, 83 quadrupole couplings of various elements lay typically 10% from the measured ones, and within 25% four times in five, though small ones can be far off."}, "notes": ["The gradients are for atoms at rest. Vzz is the tensor's principal value of largest size. A coupling is the size of eQVzz/h, for the isotope's tabulated quadrupole moment Q (Stone, IAEA, INDC(NDS)-0833, 2021). A site's number counts its element's sites in the structure's order.", "Spin–orbit coupling is left out, which can move the gradients at and beside In. In our tests it moved some heavy elements' by next to nothing, and Bi's in Bi₂Se₃ by over half.", "We haven't compared a gradient at Fr with measurement, so the known error doesn't cover it.", "The remaining notes are on the crystal's structure and ground state.", "Nearly all the compounds of Fr from which the hull is built are copies of like elements' compounds, so a missing competing phase is likelier than usual.", "The gap in r²SCAN is typically 20 to 30% too narrow, by our tests."], "caution": "Some of these results are doubtful; see the notes after them.", "structure": {"cell": {"a": 19.224, "b": 3.896, "c": 9.419, "beta": 102.38}, "sites": [["Fr", "2a", 0, 0, 0], ["In", "2d", 0, 0.5, 0.5], ["In", "4i", 0.1519, 0, 0.4383], ["In", "4i", 0.2094, 0, 0.8403], ["S", "4i", 0.0814, 0, 0.6393], ["S", "4i", 0.2642, 0, 0.347], ["S", "4i", 0.3325, 0, 0.0168], ["S", "4i", 0.42, 0, 0.6901]], "relaxed_in": "r²SCAN", "starting_structure": "a guess, made by putting other elements into another crystal's structure, with its cell estimated from like compounds, by learned potentials and a fit to DFT's volumes"}, "values": {"sites": {"Fr": {"Vzz_1e21_V_per_m2": -16.0, "asymmetry": 0.92}, "In1": {"Vzz_1e21_V_per_m2": -5.42, "asymmetry": 0.25, "Vzz_axis": "towards a neighbouring S", "isotope": "115In", "quadrupole_coupling_size_MHz": 101, "highest_NQR_line_MHz": 16.8}, "In2": {"Vzz_1e21_V_per_m2": -9.91, "asymmetry": 0.74, "Vzz_axis": "towards a neighbouring S", "isotope": "115In", "quadrupole_coupling_size_MHz": 185, "highest_NQR_line_MHz": 29.4}, "In3": {"Vzz_1e21_V_per_m2": -2.75, "asymmetry": 0.85, "Vzz_axis": "along b", "isotope": "115In", "quadrupole_coupling_size_MHz": 51.4, "highest_NQR_line_MHz": 8.04}, "S1": {"Vzz_1e21_V_per_m2": -2.59, "asymmetry": 0.82, "isotope": "33S", "quadrupole_coupling_size_MHz": 4.34, "highest_NQR_line_MHz": 2.4}, "S2": {"Vzz_1e21_V_per_m2": 5.72, "asymmetry": 0.88, "isotope": "33S", "quadrupole_coupling_size_MHz": 9.6, "highest_NQR_line_MHz": 5.38}, "S3": {"Vzz_1e21_V_per_m2": -4.45, "asymmetry": 0.09, "isotope": "33S", "quadrupole_coupling_size_MHz": 7.46, "highest_NQR_line_MHz": 3.74}, "S4": {"Vzz_1e21_V_per_m2": -4.16, "asymmetry": 0.34, "isotope": "33S", "quadrupole_coupling_size_MHz": 6.98, "highest_NQR_line_MHz": 3.56}}}, "ground_state": {"method": "r²SCAN", "program": "dft", "energy_above_hull_meV_per_atom": 0, "magnetic_order": "none"}, "notes_on_the_results": {"notes": ["By Löwdin's projections, In1's p orbital along the axis of Vzz holds 0.52 electrons, and the two across it 0.51 each on average; In2's p orbital along the axis of Vzz holds 0.53 electrons, and the two across it 0.49 each on average; In3's p orbital along the axis of Vzz holds 0.51 electrons, and the two across it 0.50 each on average. These counts move charge from anions to cations, so they compare only between sites with like neighbours, and to about 0.03 electron. In our tests an imbalance of under 0.2 electron followed the gradient poorly.", "Where the asymmetry is near 1, Vzz's sign and axis say little."]}, "run_times": {"this_property": ["r²SCAN single point with electric field gradients (14 atoms, 120 k-points): 10 s on 16 vCPUs (Intel Xeon).", "r²SCAN single point (14 atoms, 120 k-points): 24 s on 16 vCPUs (Intel Xeon).", "Together these used 9.1 vCPU-minutes."]}}